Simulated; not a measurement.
{"material": "amorphous SiO₂/largely crystalline HfO₂ with an oxide layer of 50% Ga and 50% Sr", "family": "dipole layers between amorphous silica and largely crystalline hafnia", "design": {"dopant": "Sr", "codopant": "Ga", "share": 50}, "added_cations_1e14_per_cm2": {"Ga": 3.63, "Sr": 3.63}, "method": "Learned potentials made this structure. NEP89 quenched the two films, and PET-MAD relaxed them, and then, with every mass set to 25 u, melted the middle of the stack at 5000 K, held it at 3200 K for 4.5 ps, cooled it to 1400 K in 9 ps and then to 100 K, and relaxed it. r²SCAN at 500 eV (PAW, Γ point, dipole correction) then relaxed it for up to 12 steps, towards 0.12 eV/Å. Atoms tagged 0 stayed where the potentials put them, and those tagged 2 moved as one body. The undoped stacks' and crystalline oxides' values were calculated beforehand in the DFT code, with the same PAW files. A threshold shift is the vacuum step of a blank, which is the same stack with a layer of HfO₂, less this stack's.", "check_against_measurements": "This method missed its check: for six elements, differences between mean shifts were 0.32 V off, where 0.25 was allowed and predicting no change gives 0.44. That supports a large change's direction, and not its size. The other quantities are unchecked. No measured shift was compared for Ga. Measured with Sr alone, in other stacks: the most negative of five caps of unknown dose (Kirsch et al., Applied Physics Letters, 2008), whose shifts were 0.25 to 0.6 V in size (Sivasubramani et al., VLSI Symposium 2007).", "limits": "There is no silicon channel, gate metal or fixed charge, and the layer was put at the interface by hand. The potentials have no explicit long-range electrostatics. PET-MAD's energies favour large dipoles more than r²SCAN's do, so it probably exaggerates differences between layers. The slab's free faces can set its gap. The melt's height is fixed by an assumed volume for each oxide, which the added thickness mostly repeats.", "note": "This is one small glass. Its step scatters from glass to glass by 0.6 to 1.2 V, depending on the layer, so only the mean of many is a prediction. A state's shares are as the DFT code divides it among the atoms, and another division would give other shares.", "zero_of_the_shifts": "The blank only adds HfO₂ to HfO₂, which should shift nothing, yet its vacuum step lies 0.26 ± 0.05 V from that of the stack with no layer, for an unknown cause. So the zero of these shifts is unsure by about that much, and those from the blank were mostly more negative than the measured ones.", "threshold_shift_of_all_cells_V": {"mean": -0.615, "standard_error": 0.08, "cells": 128, "mean_from_the_stack_with_no_layer": -0.35}, "r2SCAN": {"vacuum_step_hafnia_less_silica_eV": -1.167, "slab_gap_eV": 3.526, "highest_filled_state_shares": {"Si": 0.03, "O": 0.94, "Hf": 0.0, "Sr": 0.02, "Ga": 0.0}, "lowest_empty_state_shares": {"Si": 0.42, "O": 0.55, "Hf": 0.0, "Sr": 0.02, "Ga": 0.01}, "threshold_shift_V": -0.686, "largest_force_left_eV_per_angstrom": 0.081, "dopants": {"Ga": {"effective_coordination_number": 3.91, "oxygen_bond_angstrom": 1.847, "share_of_its_oxygens_on_Si": 0.69, "share_of_its_oxygens_on_Hf": 0.31}, "Sr": {"effective_coordination_number": 4.0, "oxygen_bond_angstrom": 2.497, "share_of_its_oxygens_on_Si": 0.82, "share_of_its_oxygens_on_Hf": 0.24}}, "Si_O_Si_bridges": 40, "oxygens_on_one_Si": 16, "O_O_bonds": 0}, "structure_from_the_learned_potentials": {"cell_angstrom": [10.5, 10.5, 29.0], "elements": "Si Si Si O O O O O Si O O O O O O O O O Si O Si O O O Si O O O O O Si O Si O O Si Si O Si Si Si O O O Si O O O Si O O Si O Si Si O O O O O O O O Si O O O Si Si O Si Si Hf O O Hf Hf O Hf O O O O O O Hf O Hf O Hf Hf O O Hf Hf O O O O Hf O O Hf O O O O Hf Hf Hf O Hf O O O O O Hf O O O O O Hf O Hf Hf O Hf O O O Hf O Hf O O O O O Hf O O O O Sr Ga Ga Ga O Sr O O O O O O Sr Ga Sr O O", "tags": "101000110010010110110100101010110101100011110110011011010001100101011000122122212221121222221212122211121121112211112121112121221111222221211121111111111111111111", "positions_angstrom": [[4.539, 8.174, 11.52], [5.356, 6.507, 6.013], [5.248, 2.478, 9.202], [4.18, 5.397, 5.852], [1.628, 4.806, 5.78], [1.114, 8.47, 7.947], [4.876, 4.147, 9.33], [7.886, 5.464, 12.169], [8.049, 5.33, 6.225], [6.78, 2.412, 8.678], [7.213, 2.362, 15.449], [6.089, 2.103, 6.161], [2.906, 4.525, 8.076], [9.858, 3.86, 19.409], [0.042, 10.028, 6.148], [0.847, 1.926, 12.433], [5.561, 8.735, 12.543], [6.75, 5.894, 5.42], [3.614, 5.287, 9.239], [5.03, 1.86, 10.699], [1.043, 8.726, 6.355], [5.3, 8.156, 10.007], [2.514, 9.02, 5.796], [9.442, 9.755, 8.481], [9.762, 1.782, 12.247], [4.476, 9.098, 7.699], [3.071, 8.951, 11.598], [7.927, 3.803, 6.733], [9.1, 0.589, 11.479], [8.487, 1.21, 6.93], [8.256, 4.277, 11.117], [9.058, 1.975, 13.749], [0.017, 8.71, 9.105], [2.585, 4.968, 13.141], [3.513, 2.834, 6.139], [8.193, 3.623, 15.942], [7.623, 1.326, 14.227], [0.571, 7.324, 5.694], [4.574, 1.642, 6.512], [4.758, 7.742, 8.533], [2.317, 5.842, 16.207], [7.794, 10.265, 14.59], [6.907, 3.404, 11.224], [4.763, 3.242, 12.973], [0.358, 5.767, 6.133], [9.496, 3.294, 11.491], [0.661, 9.137, 10.556], [5.62, 6.753, 7.596], [9.351, 6.058, 8.659], [2.624, 4.89, 10.477], [8.784, 4.936, 9.712], [4.083, 9.208, 6.118], [1.474, 6.876, 11.632], [2.684, 5.833, 11.815], [9.804, 0.37, 7.352], [9.664, 7.38, 9.507], [4.896, 7.964, 5.394], [0.142, 5.61, 7.754], [4.504, 1.344, 8.117], [6.587, 1.396, 12.952], [5.417, 5.582, 14.615], [0.369, 1.413, 8.057], [4.37, 0.25, 5.694], [8.437, 5.899, 13.626], [9.456, 5.36, 5.398], [8.066, 7.463, 13.878], [3.315, 7.041, 8.699], [1.519, 8.496, 11.792], [5.802, 2.509, 12.027], [8.207, 6.273, 7.545], [3.06, 4.377, 6.453], [7.349, 2.369, 7.142], [6.563, 7.783, 18.345], [10.015, 5.287, 23.55], [6.519, 8.094, 23.605], [8.259, 10.388, 19.482], [1.269, 9.245, 23.174], [10.017, 0.037, 23.551], [8.266, 3.995, 23.179], [8.16, 4.82, 14.839], [1.267, 7.775, 21.784], [1.266, 5.251, 21.592], [3.016, 5.288, 23.546], [1.939, 5.864, 17.808], [0.717, 0.624, 17.754], [3.017, 1.412, 22.076], [9.707, 3.091, 16.213], [8.269, 9.244, 23.179], [6.514, 2.845, 23.606], [6.516, 1.408, 22.081], [1.267, 3.995, 23.174], [8.265, 2.524, 21.792], [6.568, 3.864, 19.726], [3.018, 6.662, 22.076], [8.243, 5.092, 19.41], [4.776, 0.001, 21.593], [6.554, 9.206, 19.776], [3.018, 8.098, 23.601], [4.772, 5.252, 21.594], [4.768, 3.995, 23.176], [3.1, 3.866, 19.775], [3.111, 6.396, 19.958], [1.227, 10.184, 19.472], [8.268, 7.774, 21.79], [6.483, 7.894, 16.225], [7.644, 3.975, 17.438], [8.266, 5.248, 21.596], [3.124, 7.645, 18.387], [9.871, 7.815, 18.121], [3.178, 2.3, 17.858], [4.77, 7.776, 21.788], [10.015, 1.409, 22.079], [4.787, 3.572, 17.858], [10.162, 6.391, 19.727], [2.99, 4.463, 15.691], [6.533, 6.42, 19.941], [8.266, 10.499, 21.596], [6.442, 2.402, 18.293], [6.516, 5.285, 23.553], [10.036, 1.15, 19.961], [1.333, 8.549, 17.898], [9.788, 8.284, 15.841], [1.266, 0.001, 21.592], [10.107, 2.261, 18.096], [10.02, 8.097, 23.602], [4.73, 10.274, 19.491], [4.771, 9.245, 23.177], [1.265, 2.524, 21.785], [1.341, 4.785, 19.474], [0.948, 6.128, 15.471], [6.511, 1.192, 19.975], [8.225, 9.045, 17.853], [6.518, 6.659, 22.08], [4.768, 2.526, 21.786], [10.016, 6.66, 22.078], [6.518, 0.035, 23.555], [3.018, 0.038, 23.544], [8.218, 1.343, 18.031], [3.015, 2.848, 23.6], [4.951, 1.041, 17.949], [4.782, 4.933, 19.462], [2.92, 1.101, 19.658], [10.018, 2.847, 23.603], [2.972, 9.107, 19.801], [9.952, 9.11, 19.663], [0.761, 3.698, 14.293], [7.961, 8.605, 15.391], [0.134, 7.37, 14.392], [5.13, 6.689, 15.949], [3.288, 7.194, 16.108], [1.548, 10.139, 15.677], [10.045, 5.912, 13.43], [4.74, 8.81, 18.054], [4.966, 6.304, 17.879], [4.124, 6.57, 11.669], [0.933, 8.73, 13.334], [2.742, 1.544, 16.159], [7.725, 9.242, 11.945], [4.115, 4.469, 14.127], [1.104, 2.559, 9.861], [8.267, 6.511, 17.983], [1.368, 3.275, 18.053]]}, "structure_after_r2SCAN": {"cell_angstrom": [10.5, 10.5, 29.0], "elements": "Si Si Si O O O O O Si O O O O O O O O O Si O Si O O O Si O O O O O Si O Si O O Si Si O Si Si Si O O O Si O O O Si O O Si O Si Si O O O O O O O O Si O O O Si Si O Si Si Hf O O Hf Hf O Hf O O O O O O Hf O Hf O Hf Hf O O Hf Hf O O O O Hf O O Hf O O O O Hf Hf Hf O Hf O O O O O Hf O O O O O Hf O Hf Hf O Hf O O O Hf O Hf O O O O O Hf O O O O Sr Ga Ga Ga O Sr O O O O O O Sr Ga Sr O O", "tags": "101000110010010110110100101010110101100011110110011011010001100101011000122122212221121222221212122211121121112211112121112121221111222221211121111111111111111111", "positions_angstrom": [[4.686, 8.369, 11.414], [5.356, 6.507, 6.013], [5.259, 2.499, 9.191], [4.18, 5.397, 5.852], [1.628, 4.806, 5.78], [1.114, 8.47, 7.947], [4.918, 4.167, 9.262], [8.04, 5.743, 11.998], [8.049, 5.33, 6.225], [6.78, 2.412, 8.678], [7.442, 2.755, 15.361], [6.089, 2.103, 6.161], [2.906, 4.525, 8.076], [10.229, 4.335, 19.115], [0.042, 10.028, 6.148], [1.076, 2.102, 12.45], [5.657, 9.048, 12.414], [6.75, 5.894, 5.42], [3.66, 5.305, 9.2], [5.149, 1.96, 10.727], [1.043, 8.726, 6.355], [5.425, 8.196, 9.922], [2.514, 9.02, 5.796], [9.442, 9.755, 8.481], [9.988, 2.045, 12.25], [4.476, 9.098, 7.699], [3.225, 9.15, 11.31], [7.927, 3.803, 6.733], [9.357, 0.895, 11.388], [8.487, 1.21, 6.93], [8.397, 4.428, 11.122], [9.25, 2.225, 13.711], [0.017, 8.71, 9.105], [2.848, 5.179, 13.124], [3.513, 2.834, 6.139], [8.5, 4.039, 15.69], [7.822, 1.62, 14.199], [0.571, 7.324, 5.694], [4.574, 1.642, 6.512], [4.758, 7.742, 8.533], [2.656, 6.274, 15.97], [8.021, 10.584, 14.573], [7.064, 3.544, 11.241], [4.93, 3.401, 12.972], [0.358, 5.767, 6.133], [9.702, 3.552, 11.532], [0.695, 9.222, 10.495], [5.62, 6.753, 7.596], [9.351, 6.058, 8.659], [2.78, 4.986, 10.516], [8.826, 4.889, 9.627], [4.083, 9.208, 6.118], [1.678, 7.053, 11.548], [2.876, 6.015, 11.784], [9.804, 0.37, 7.352], [9.683, 7.376, 9.511], [4.896, 7.964, 5.394], [0.142, 5.61, 7.754], [4.504, 1.344, 8.117], [6.766, 1.578, 12.94], [5.71, 5.993, 14.304], [0.369, 1.413, 8.057], [4.37, 0.25, 5.694], [8.664, 6.264, 13.398], [9.456, 5.36, 5.398], [8.324, 7.838, 13.656], [3.315, 7.041, 8.699], [1.712, 8.676, 11.641], [5.944, 2.66, 12.01], [8.207, 6.273, 7.545], [3.06, 4.377, 6.453], [7.349, 2.369, 7.142], [6.922, 8.233, 18.027], [10.407, 5.787, 23.19], [6.91, 8.594, 23.245], [8.628, 10.83, 19.125], [1.66, 9.745, 22.814], [10.409, 0.536, 23.191], [8.658, 4.494, 22.818], [8.341, 5.212, 14.614], [1.659, 8.275, 21.423], [1.657, 5.75, 21.232], [3.407, 5.787, 23.185], [2.191, 6.442, 17.533], [1.127, 1.14, 17.383], [3.409, 1.911, 21.715], [10.007, 3.51, 15.926], [8.661, 9.744, 22.818], [6.906, 3.344, 23.246], [6.908, 1.908, 21.72], [1.658, 4.495, 22.813], [8.656, 3.023, 21.432], [6.926, 4.31, 19.412], [3.409, 7.161, 21.715], [8.582, 5.527, 19.081], [5.167, 0.5, 21.233], [6.93, 9.681, 19.423], [3.41, 8.597, 23.241], [5.164, 5.751, 21.234], [5.159, 4.494, 22.816], [3.451, 4.354, 19.356], [3.514, 6.889, 19.621], [1.618, 10.695, 19.11], [8.659, 8.274, 21.429], [6.802, 8.252, 15.944], [8.031, 4.452, 17.192], [8.658, 5.747, 21.235], [3.494, 8.151, 18.075], [10.286, 8.253, 17.824], [3.532, 2.869, 17.438], [5.161, 8.275, 21.427], [10.406, 1.908, 21.718], [5.199, 4.06, 17.513], [10.577, 6.876, 19.413], [3.445, 4.891, 15.67], [6.896, 6.878, 19.594], [8.658, 10.998, 21.236], [6.8, 2.854, 17.932], [6.908, 5.785, 23.192], [10.441, 1.626, 19.61], [1.724, 9.087, 17.563], [10.172, 8.558, 15.605], [1.657, 0.5, 21.231], [10.477, 2.73, 17.802], [10.412, 8.596, 23.241], [5.095, 10.785, 19.119], [5.162, 9.745, 22.816], [1.656, 3.024, 21.424], [1.668, 5.271, 19.146], [1.315, 6.342, 15.151], [6.85, 1.655, 19.601], [8.595, 9.479, 17.479], [6.91, 7.158, 21.719], [5.159, 3.025, 21.426], [10.408, 7.159, 21.717], [6.909, 0.535, 23.194], [3.41, 0.537, 23.184], [8.601, 1.795, 17.719], [3.407, 3.347, 23.239], [5.271, 1.536, 17.546], [5.152, 5.398, 19.126], [3.287, 1.614, 19.268], [10.409, 3.346, 23.243], [3.356, 9.612, 19.476], [10.328, 9.6, 19.307], [1.36, 3.715, 14.349], [8.35, 8.922, 15.251], [0.445, 7.6, 14.169], [5.437, 7.097, 15.64], [3.594, 7.636, 15.789], [1.968, 10.559, 15.311], [10.254, 6.229, 13.196], [5.11, 9.304, 17.713], [5.287, 6.778, 17.563], [4.291, 6.785, 11.678], [1.25, 8.992, 13.191], [2.993, 2.164, 15.702], [7.831, 9.644, 11.892], [4.453, 4.776, 14.023], [1.12, 2.599, 9.801], [8.656, 6.977, 17.693], [1.695, 3.805, 17.664]]}, "run_times": ["melt and quench of 2 cells with the learned potential PET-MAD, 64 runs (162 atoms): 2,303 to 5,479 s each on 4 vCPUs (AMD EPYC, Intel Xeon).", "r²SCAN relaxation, 128 runs (162 atoms): 106 to 926 s each on 16 vCPUs (AMD EPYC, Intel Xeon).", "HSE06 single point, 4 runs (162 atoms): 407 to 569 s each on 16 vCPUs (AMD EPYC)."]}